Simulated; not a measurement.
{"formula": "Ba2Pt4Ge3Bi", "space_group": "P-4m2", "property": "orbital make-up of the electronic states", "method": {"name": "r²SCAN, with Löwdin's projections of the states", "program": "our DFT code", "known_error": "In our tests on 61 crystals, our DFT code and VASP agreed within 0.05 eV on a centre and 1 point on a share nine times in ten, but another choice of orbitals often changes a share by 10 to 60% of itself, and typically moves a centre by 0.1 eV, or by 0.3 for an early metal's d and 0.7 for a metal's p."}, "notes": ["Our DFT code projects the states on free atoms' orbitals, made orthogonal by Löwdin's method, and our own script averages over energy, so counts and shares are approximate.", "A shell's centre is the mean energy of the middle 80% of its filled states, over all its element's atoms, and its marks are the means around their 10% and 90% points. Its count includes its share of the bonds, so a formally empty shell has one too.", "Energies are from the Fermi level, and states are counted down to −12 eV, or −17 for Ba 5p, Ge 4s, Ge 4p, Bi 6s and Bi 6p. A shell may have gaps between its marks, so its centre is a mean and needn't be a level. Weight in a distant band can pull a mark far out, and the centre too.", "Densities of states are of both spins, and are converged to about 5%, except beside narrow peaks and in dips. Those at the Fermi level are averaged over about 0.1 eV, so beside a steep edge they take in its tail.", "The rest of the states lies in shells that aren't named, such as most elements' outer s, or in no orbital, as between the atoms. Most metals' empty p shells aren't projected on, so their neighbours' counts and shares take in part of that weight.", "The empty d shell of Ba is projected on for the shares, and not for the counts.", "The d shell of Ba is wide enough to take in part of the neighbours' states, so its weight at the Fermi level can be too high.", "These states are calculated without spin–orbit coupling, which would split Ba 5p, Bi 6p and Pt 5d."], "values": {"filled_shells": {"Ba 5p": {"electrons_per_atom": 6.0, "centre_eV": -13.38, "lower_mark_eV": -13.7, "upper_mark_eV": -11.8}, "Pt 5d": {"electrons_per_atom": 9.1, "centre_eV": -3.37, "lower_mark_eV": -4.9, "upper_mark_eV": -1.7}, "Ge 4s": {"electrons_per_atom": 1.6, "centre_eV": -8.72, "lower_mark_eV": -10.3, "upper_mark_eV": -2.4}, "Ge 4p": {"electrons_per_atom": 2.9, "centre_eV": -3.51, "lower_mark_eV": -6.4, "upper_mark_eV": -0.6}, "Bi 6s": {"electrons_per_atom": 1.8, "centre_eV": -11.33, "lower_mark_eV": -13.4, "upper_mark_eV": -4.7}, "Bi 6p": {"electrons_per_atom": 3.4, "centre_eV": -3.49, "lower_mark_eV": -7.2, "upper_mark_eV": -0.6}}, "states_at_the_fermi_level_per_eV_per_atom": 0.47, "mean_states_per_eV_per_atom_in_ranges_from_the_fermi_level": {"−1.5 to 0 eV": 0.5, "−0.3 to 0 eV": 0.42, "0 to 0.3 eV": 0.44, "0 to 1.5 eV": 0.42}, "shares_at_the_fermi_level_percent": {"Ge 4p": 35, "Pt 5d": 26, "Ba 5d": 19, "Bi 6p": 8, "Ge 4s": 4, "Bi 6s": 1, "the rest": 8}, "states_at_the_fermi_level_per_eV_per_atom_of_its_element": {"Ba 5d": 0.45, "Pt 5d": 0.31, "Ge 4s": 0.058, "Ge 4p": 0.55, "Bi 6s": 0.03, "Bi 6p": 0.37}}, "structure": {"cell": {"a": 4.682, "c": 10.13}, "sites": [["Ba", "2g", 0, 0.5, 0.244], ["Pt", "1a", 0, 0, 0], ["Pt", "1b", 0.5, 0.5, 0], ["Pt", "2g", 0, 0.5, 0.642], ["Ge", "1c", 0.5, 0.5, 0.5], ["Ge", "2g", 0, 0.5, 0.891], ["Bi", "1d", 0, 0, 0.5]], "relaxed_in": "r²SCAN", "starting_structure": "a calculated one from the Alexandria database"}, "ground_state": {"method": "r²SCAN", "program": "our DFT code", "energy_above_hull_meV_per_atom": 70, "magnetic_order": "none"}, "notes_on_the_results": {"notes": ["Within 1.5 eV of the Fermi level the density of states, per eV and atom and averaged over about 0.1 eV, is highest (0.64) at −1.10 eV. Within 1.5 eV of the Fermi level it is lowest (0.29) at +1.35 eV."]}, "run_times": {"this_property": ["Our DFT code, r²SCAN single point with density of states, 2 runs (10 atoms, 256 k-points, 1,372-point k-mesh for the density of states): 37 to 42 s each on 16 vCPUs (AMD EPYC).", "Of these, the runs added for the analysis of the shells (methods run: r²SCAN) used 9.9 vCPU-minutes.", "Of these, the runs added for the analysis of the Fermi level (methods run: r²SCAN) used 11 vCPU-minutes.", "A calculation may also rest on runs that weren't added for it."]}}